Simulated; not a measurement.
{"film": "amorphous In–Ga–Zn oxide (In:Ga:Zn = 1:4:1)", "defect": "none", "method": "Plane-wave PAW DFT in VASP 6.6.1, with the potentials In_d, Ga_d_GW, Zn, O and H, at 450 eV, in a periodic amorphous cell of about 72 metal atoms, made self-consistent at the one k-point (¼, ¼, ¼). Each run begins with a rough one in PBEsol, which in a charged cell gives a BRMIX warning, as it starts from neutral atoms. Every run is a single point at a structure that r²SCAN relaxed in our DFT code, in a cell that a learned potential had quenched. r²SCAN and LAK are meta-GGAs, and HSE06 is a screened hybrid. A quadrupole coupling, as NMR sees it, is C_Q = eQV_zz/h, where V_zz is the largest principal value in size of the electric field gradient at the nucleus, with the atoms at rest and no spin. η is that tensor's asymmetry, from 0 to 1, and near 1 the sign of C_Q means little. Q is 2.85783 for ²H, −25.58 for ¹⁷O, 772 for ¹¹⁵In, 107 for ⁷¹Ga and 122 for ⁶⁷Zn, in mb (Pyykkö, Mol. Phys. 116, 1328, 2018), the last good to 8%. The cores are frozen, so their polarisation is left out. Semicore r²SCAN frees the s and p shells under the metals' d shells, with their _sv_GW potentials at 520 eV. In, Ga and Zn count as bonded to O within 2.65, 2.35 and 2.5 Å, and to H within 2.45, 2.2 and 2.25, and H to O within 1.3.", "film's_making": "The film is modelled by 8 cubic, periodic and stoichiometric cells of 174 atoms, with no surface and no hydrogen of their own. A learned potential cooled each from a melt, at 10 K/ps from 1,900 to 700 K, at no pressure. r²SCAN relaxed the cells to zero pressure, though a cube keeps a shear stress of about 1 GPa, and aged them: it put a vacancy (neutral, and +2) or a proton at each O, or a hydride beside each metal atom, relaxed, undid that and relaxed again, and kept any form that was over 0.04 eV lower with no O–O or metal–metal bond. A wider search can still find lower ones. A sputtered or ALD film isn't made so, and its structure may differ.", "known_errors": "Against PySCF's r²SCAN with all electrons in 11 small molecules, the gradients at In, Ga and Zn were on average 10 to 12% too small with the usual potentials, and 2 to 4% with semicore ones, which free the next s and p shells. With either they were about 4% too small at O, and 3% too large at H. In four cells of amorphous InGaZnO₄, semicore potentials raised In's by 10%, Ga's by 9% and Zn's by 4%. No value here is corrected for that. In five defects' cells with the usual potentials, a cutoff of 600 eV or four k-points moved an element's in r²SCAN by under 1% on average. No larger cell was tried, and no second code has repeated a film.", "lab_check": "Against seven measured couplings of Zn, Ga and O in crystalline oxides and hydroxides, r²SCAN's median miss was 20%, which misses our bar of 15%, LAK's 20% and HSE06's 18%. r²SCAN's were 20 to 26% too small at three Ga, 43% at the one Zn, and up to 17% too large at three O. With semicore potentials, which we tried afterwards, its median miss was 18%. We found none at In or H, or in a film.", "series": "Quadrupole couplings: perfect cells of amorphous In–Ga–Zn oxide (In:Ga:Zn = 1:4:1)", "cell": {"name": "cell 7", "atoms": "In12 Ga48 Zn12 O102", "side_Å": 12.89, "film's_density_g/cm³": 5.53}, "¹¹⁵In": {"columns": "the atom (and its neighbours), its shortest and longest bonds in Å, C_Q in MHz in r²SCAN, LAK, HSE06 and semicore r²SCAN, and η in r²SCAN", "rows": ["0 (6 O) 2.11 2.48 203 202 213 218 0.23", "1 (6 O) 2.08 2.44 -270 -268 -285 -291 0.90", "2 (5 O) 2.00 2.24 138 136 145 146 0.72", "3 (6 O) 2.06 2.45 250 249 261 272 0.84", "4 (5 O) 2.05 2.44 -292 -289 -307 -310 0.75", "5 (5 O) 2.04 2.27 -106 -104 -112 -109 0.92", "6 (5 O) 2.05 2.19 -137 -137 -145 -152 0.69", "7 (6 O) 2.07 2.33 108 107 113 109 0.31", "8 (6 O) 2.04 2.58 -217 -215 -230 -230 0.66", "9 (5 O) 2.04 2.18 83 81 87 100 0.49", "10 (6 O) 2.12 2.27 117 114 124 125 0.62", "11 (5 O) 2.11 2.22 265 259 279 299 0.40"], "mean_size_of_C_Q_MHz": {"all": {"r²SCAN": 182, "LAK": 180, "HSE06": 192, "semicore r²SCAN": 197}, "the 6 with 5 O": {"r²SCAN": 170, "LAK": 168, "HSE06": 179, "semicore r²SCAN": 186}, "the 6 with 6 O": {"r²SCAN": 194, "LAK": 193, "HSE06": 204, "semicore r²SCAN": 207}}}, "⁷¹Ga": {"columns": "the atom (and its neighbours), its shortest and longest bonds in Å, C_Q in MHz in r²SCAN, LAK, HSE06 and semicore r²SCAN, and η in r²SCAN", "rows": ["12 (5 O) 1.89 2.05 15.9 16.0 16.4 17.3 0.20", "13 (5 O) 1.87 2.01 15.0 15.0 15.5 16.0 0.55", "14 (4 O) 1.83 2.01 25.4 25.5 26.2 28.1 0.91", "15 (4 O) 1.82 1.92 15.7 15.8 16.3 17.3 0.62", "16 (4 O) 1.82 1.90 12.2 12.2 12.8 13.1 0.83", "17 (6 O) 1.89 2.08 -11.0 -11.0 -11.3 -11.6 0.96", "18 (4 O) 1.76 1.99 -35.9 -36.0 -37.7 -39.3 0.91", "19 (4 O) 1.79 1.96 29.1 29.3 30.3 31.8 0.55", "20 (4 O) 1.81 1.89 12.1 12.3 12.4 12.8 0.22", "21 (5 O) 1.81 2.07 -23.8 -23.9 -24.9 -25.2 0.19", "22 (4 O) 1.83 1.85 16.1 16.1 16.6 17.6 0.21", "23 (4 O) 1.78 1.86 20.7 20.7 21.6 21.8 0.41", "24 (4 O) 1.82 1.93 22.5 22.5 23.1 24.2 0.64", "25 (5 O) 1.88 2.02 7.9 7.9 8.2 8.5 0.91", "26 (4 O) 1.81 1.92 -19.1 -19.2 -19.8 -20.9 0.20", "27 (4 O) 1.82 1.88 14.5 14.5 15.1 15.8 0.93", "28 (4 O) 1.82 1.95 -17.0 -17.0 -17.7 -18.5 0.38", "29 (4 O) 1.80 1.87 -18.2 -18.2 -18.9 -19.7 0.27", "30 (5 O) 1.85 2.06 -15.5 -15.7 -16.3 -17.1 0.49", "31 (5 O) 1.91 1.99 16.7 16.8 17.1 18.0 0.52", "32 (4 O) 1.82 1.90 -11.5 -11.5 -12.0 -12.6 0.65", "33 (5 O) 1.83 2.17 21.5 21.8 22.2 22.8 0.69", "34 (5 O) 1.89 1.97 -20.5 -20.7 -21.4 -22.5 0.56", "35 (6 O) 1.92 2.12 -9.3 -9.4 -9.6 -9.8 0.96", "36 (5 O) 1.83 2.06 10.4 10.4 10.7 11.6 0.93", "37 (4 O) 1.81 1.92 15.5 15.6 16.2 16.7 0.51", "38 (5 O) 1.88 2.11 -7.7 -7.7 -7.8 -8.4 0.58", "39 (4 O) 1.83 1.89 7.4 7.4 7.7 8.0 0.71", "40 (4 O) 1.83 1.95 16.2 16.3 16.7 17.7 0.91", "41 (4 O) 1.83 1.95 19.3 19.8 20.0 20.3 0.53", "42 (5 O) 1.86 2.02 11.1 11.2 11.4 12.1 0.56", "43 (4 O) 1.82 1.86 4.5 4.4 4.5 5.1 0.85", "44 (4 O) 1.82 1.88 17.5 17.5 18.2 18.8 0.27", "45 (4 O) 1.80 1.93 -29.8 -30.0 -31.3 -33.1 0.45", "46 (5 O) 1.86 2.09 -9.9 -10.0 -10.3 -11.0 0.32", "47 (4 O) 1.82 1.96 -25.7 -25.7 -26.8 -28.4 0.66", "48 (4 O) 1.79 1.95 25.2 25.4 26.3 27.1 0.79", "49 (4 O) 1.83 1.95 22.1 22.0 22.9 23.5 0.24", "50 (5 O) 1.86 2.07 -14.3 -14.4 -14.9 -15.7 0.47", "51 (4 O) 1.82 1.86 9.4 9.4 9.5 9.7 0.48", "52 (5 O) 1.88 2.09 -23.5 -23.7 -24.5 -25.9 0.59", "53 (4 O) 1.82 1.87 -4.3 -4.3 -4.4 -4.8 0.41", "54 (4 O) 1.80 1.94 -24.1 -24.2 -25.1 -26.2 0.35", "55 (5 O) 1.88 2.15 -18.9 -19.1 -19.7 20.3 0.99", "56 (5 O) 1.83 2.17 17.8 18.0 18.5 18.6 0.34", "57 (5 O) 1.83 2.18 -31.9 -32.3 -33.2 -34.3 0.44", "58 (6 O) 1.88 2.20 -19.0 -19.2 -19.6 -20.4 0.93", "59 (5 O) 1.86 2.12 -18.1 -18.2 -18.7 -19.1 0.98"], "mean_size_of_C_Q_MHz": {"all": {"r²SCAN": 17.3, "LAK": 17.4, "HSE06": 18.0, "semicore r²SCAN": 18.7}, "the 27 with 4 O": {"r²SCAN": 18.2, "LAK": 18.3, "HSE06": 18.9, "semicore r²SCAN": 19.8}, "the 18 with 5 O": {"r²SCAN": 16.7, "LAK": 16.8, "HSE06": 17.3, "semicore r²SCAN": 18.0}, "the 3 with 6 O": {"r²SCAN": 13.1, "LAK": 13.2, "HSE06": 13.5, "semicore r²SCAN": 14.0}}}, "⁶⁷Zn": {"columns": "the atom (and its neighbours), its shortest and longest bonds in Å, C_Q in MHz in r²SCAN, LAK, HSE06 and semicore r²SCAN, and η in r²SCAN", "rows": ["60 (4 O) 1.90 1.99 -16.5 -16.6 -16.9 -17.5 0.83", "61 (4 O) 1.94 2.06 -22.4 -22.6 -23.2 -22.2 0.48", "62 (4 O) 1.88 1.97 14.8 15.1 15.2 14.9 0.46", "63 (5 O) 1.97 2.10 10.5 10.7 10.6 11.8 0.77", "64 (4 O) 1.90 2.19 37.4 38.1 37.9 39.0 0.41", "65 (4 O) 1.91 1.98 17.0 17.1 17.3 17.9 0.47", "66 (4 O) 1.85 2.07 40.1 40.7 40.4 41.2 0.58", "67 (5 O) 1.95 2.10 14.9 15.1 14.8 15.8 0.54", "68 (5 O) 2.02 2.16 21.9 22.5 22.0 23.1 0.26", "69 (4 O) 1.91 2.08 49.3 50.3 49.5 49.9 0.20", "70 (5 O) 1.99 2.17 -8.8 -9.1 -8.9 9.0 0.97", "71 (5 O) 1.91 2.50 -29.1 -29.5 -30.1 -30.4 0.83"], "mean_size_of_C_Q_MHz": {"all": {"r²SCAN": 23.6, "LAK": 24.0, "HSE06": 23.9, "semicore r²SCAN": 24.4}, "the 7 with 4 O": {"r²SCAN": 28.2, "LAK": 28.6, "HSE06": 28.6, "semicore r²SCAN": 29.0}, "the 5 with 5 O": {"r²SCAN": 17.0, "LAK": 17.4, "HSE06": 17.3, "semicore r²SCAN": 18.0}}}, "¹⁷O": {"columns": "the atom (and its neighbours), its shortest and longest bonds in Å, C_Q in MHz in r²SCAN, LAK, HSE06 and semicore r²SCAN, and η in r²SCAN", "rows": ["72 (InGaZn) 1.83 2.06 4.98 4.66 5.16 4.97 0.71", "73 (InGa2Zn) 1.88 2.19 -2.98 -2.84 -3.06 -3.00 0.87", "74 (Ga2Zn) 1.82 1.94 5.64 5.20 5.86 5.66 0.37", "75 (Ga3) 1.82 1.99 3.93 3.71 4.06 3.95 0.42", "76 (InGa2) 1.78 2.17 4.92 4.49 5.20 4.92 0.31", "77 (Ga4) 1.89 2.20 -3.40 -3.27 -3.47 -3.41 0.80", "78 (InGa2) 1.85 2.04 5.51 5.15 5.67 5.52 0.44", "79 (Ga2Zn) 1.85 1.87 4.25 3.88 4.46 4.26 0.23", "80 (In2GaZn) 1.91 2.24 -2.32 -2.34 -2.31 -2.33 0.60", "81 (Ga2Zn) 1.86 1.97 4.06 3.86 4.16 4.07 0.20", "82 (Ga3) 1.90 1.94 5.56 5.33 5.66 5.58 0.33", "83 (InGa2) 1.85 2.11 5.58 5.18 5.84 5.60 0.56", "84 (InGa2) 1.85 2.11 5.15 4.72 5.42 5.16 0.65", "85 (InGaZn) 1.81 2.12 4.71 4.44 4.85 4.73 0.25", "86 (Ga3Zn) 1.93 2.05 1.16 -1.11 1.17 1.15 0.96", "87 (InGa2) 1.85 2.21 5.35 5.00 5.58 5.38 0.41", "88 (In2Ga) 1.82 2.48 4.75 4.49 4.87 4.74 0.91", "89 (Ga2) 1.85 1.88 5.80 5.57 5.97 5.83 0.20", "90 (InGaZn) 1.81 2.05 5.57 5.14 5.75 5.57 0.28", "91 (In2Ga2) 1.94 2.31 1.37 1.33 1.44 1.36 0.39", "92 (InGaZn2) 1.91 2.11 -1.95 -1.78 -2.04 -1.93 0.65", "93 (Ga3) 1.90 1.95 6.08 5.86 6.20 6.09 0.62", "94 (InGaZn) 1.86 2.06 3.92 -3.65 4.07 3.91 0.97", "95 (Ga2Zn) 1.79 1.96 5.14 4.74 5.37 5.15 0.38", "96 (Ga2Zn) 1.87 1.96 2.78 2.69 2.88 2.78 0.16", "97 (InGa2Zn) 1.83 2.11 -2.70 -2.58 -2.80 -2.71 0.26", "98 (InGaZn) 1.86 2.05 5.12 4.69 5.37 5.12 0.66", "99 (Ga3) 1.80 2.06 5.09 4.75 5.27 5.11 0.66", "100 (InGa2) 1.83 2.08 5.08 4.69 5.30 5.10 0.65", "101 (Ga2Zn) 1.84 1.96 3.49 -3.30 3.62 -3.51 0.99", "102 (Ga3Zn) 1.85 2.07 -2.31 -2.16 -2.44 -2.32 0.72", "103 (In2GaZn) 2.04 2.33 3.19 3.06 3.31 3.19 0.74", "104 (InGa2) 1.86 2.19 -2.63 -2.55 -2.68 -2.64 0.86", "105 (InGa2) 1.82 2.10 4.75 4.26 5.03 4.75 0.65", "106 (In3Ga) 2.03 2.23 2.40 2.28 2.52 2.39 0.43", "107 (InGaZn) 1.79 2.09 -4.94 -4.64 -5.17 -4.94 0.82", "108 (GaZn2) 1.79 1.95 3.55 3.32 3.70 3.55 0.74", "109 (InGa2Zn) 1.87 2.18 -2.11 -2.06 -2.14 -2.11 0.78", "110 (InGa2) 1.84 2.20 5.33 4.95 5.58 5.34 0.30", "111 (InGa2) 1.88 2.17 5.38 5.02 5.60 5.39 0.49", "112 (Ga3) 1.83 1.97 3.73 3.61 3.81 3.76 0.58", "113 (Ga3) 1.85 2.06 5.09 4.76 5.33 5.11 0.79", "114 (Ga2) 1.76 1.81 4.56 4.27 4.75 4.58 0.81", "115 (In2Ga2) 1.88 2.58 4.57 4.34 4.71 4.58 0.73", "116 (Ga2Zn) 1.83 1.99 6.29 5.87 6.47 6.30 0.60", "117 (InGa2) 1.82 2.13 5.02 4.68 5.21 5.03 0.65", "118 (Ga3) 1.80 2.18 5.36 5.02 5.53 5.37 0.85", "119 (Ga3) 1.82 2.01 4.97 4.68 5.16 4.99 0.41", "120 (InGa2) 1.83 2.16 4.73 4.42 4.91 4.74 0.26", "121 (Ga2Zn) 1.90 2.07 3.88 3.64 3.98 3.89 0.61", "122 (InGa2) 1.82 2.22 4.51 4.16 4.71 4.52 0.96", "123 (In2Ga2) 1.90 2.44 3.64 3.54 3.69 3.64 0.56", "124 (Ga2Zn2) 1.88 2.15 -1.56 -1.48 -1.63 -1.56 0.67", "125 (Ga3) 1.86 1.99 5.92 5.50 6.17 5.94 0.31", "126 (Ga2Zn) 1.83 1.99 5.22 4.88 5.39 5.23 0.59", "127 (Ga3) 1.80 1.93 5.38 5.00 5.55 5.40 0.38", "128 (Ga3) 1.83 1.97 5.52 5.13 5.76 5.54 0.22", "129 (InGa2Zn) 1.95 2.33 1.49 1.45 1.48 1.48 0.72", "130 (In2Ga) 1.83 2.14 5.50 5.05 5.79 5.50 0.47", "131 (Ga3) 1.83 1.99 -4.79 -4.56 -4.94 -4.81 0.79", "132 (InGa3) 1.88 2.45 -3.33 -3.22 -3.39 -3.33 0.86", "133 (Ga2) 1.83 1.88 6.34 6.01 6.49 6.36 0.67", "134 (Ga3) 1.83 1.93 6.10 5.70 6.29 6.12 0.17", "135 (Ga3) 1.81 2.04 -4.99 -4.77 -5.11 -5.00 0.89", "136 (Ga3Zn) 1.87 2.17 -3.04 -2.96 -3.18 -3.07 0.52", "137 (In2Ga) 1.86 2.16 5.54 5.11 5.79 5.54 0.51", "138 (Ga3) 1.86 1.91 4.34 3.92 4.60 4.36 0.60", "139 (In2Ga2) 1.87 2.21 -2.86 -2.81 -2.91 -2.88 0.53", "140 (Ga3) 1.85 1.97 6.26 6.03 6.36 6.29 0.25", "141 (Ga2Zn2) 1.87 2.50 4.45 4.21 4.62 4.46 0.42", "142 (In2GaZn) 2.00 2.32 -2.91 -2.79 -3.04 -2.91 0.90", "143 (InGaZn) 1.83 2.00 5.73 5.33 5.93 5.74 0.43", "144 (Ga3) 1.80 2.08 4.48 4.20 4.61 4.50 0.37", "145 (InGa2) 1.88 2.08 4.62 4.33 4.82 4.63 0.42", "146 (InGa2Zn) 1.92 2.44 -2.81 -2.74 -2.89 -2.82 0.92", "147 (In2GaZn) 1.83 2.28 -3.28 -3.12 -3.40 -3.29 0.76", "148 (In2GaZn) 1.88 2.27 2.43 2.24 2.61 2.43 0.23", "149 (Ga2Zn2) 1.89 2.10 3.08 3.07 3.15 3.11 0.85", "150 (Ga3Zn) 1.91 2.17 -1.49 -1.41 -1.57 -1.50 0.52", "151 (Ga2Zn) 1.83 2.03 5.01 4.65 5.22 5.02 0.30", "152 (InGa3) 1.92 2.20 2.48 2.27 2.66 2.49 0.75", "153 (Ga3) 1.81 1.95 6.03 5.68 6.20 6.05 0.26", "154 (InGa2) 1.85 2.14 5.28 4.93 5.49 5.30 0.22", "155 (Ga3Zn) 1.85 2.17 -2.39 -2.21 -2.55 -2.41 0.47", "156 (Ga3) 1.84 1.97 4.72 4.42 4.89 4.74 0.14", "157 (InGa2Zn) 1.92 2.28 -2.25 2.13 -2.39 -2.27 0.98", "158 (InGaZn) 1.80 2.09 -5.66 -5.30 -5.89 -5.66 0.69", "159 (Ga3) 1.85 1.95 6.66 6.26 6.87 6.69 0.09", "160 (Ga2Zn) 1.86 1.91 5.77 5.37 5.96 5.78 0.48", "161 (InGaZn2) 1.96 2.17 2.22 2.13 2.36 2.23 0.85", "162 (Ga2Zn) 1.82 1.96 -4.81 -4.53 -4.98 -4.83 0.74", "163 (InGa2) 1.82 2.16 4.95 4.53 5.21 4.96 0.22", "164 (Ga3) 1.86 1.96 6.58 6.24 6.72 6.59 0.24", "165 (InGa2) 1.86 2.11 5.59 5.17 5.79 5.61 0.24", "166 (In2GaZn) 1.92 2.27 -3.61 -3.42 -3.81 -3.60 0.69", "167 (Ga3) 1.87 1.92 5.74 5.40 5.91 5.75 0.14", "168 (Ga2Zn) 1.82 2.08 4.69 4.40 4.87 4.70 0.54", "169 (InGaZn) 1.88 2.04 4.29 3.95 4.48 4.30 0.30", "170 (Ga2Zn) 1.82 2.02 6.28 5.85 6.47 6.29 0.63", "171 (InGaZn) 1.82 2.10 5.71 5.17 5.98 5.71 0.36", "172 (Ga4) 1.97 2.11 1.54 1.44 1.63 1.54 0.76", "173 (Ga4) 1.94 2.01 -1.54 -1.51 -1.57 -1.55 0.77"], "mean_size_of_C_Q_MHz": {"all": {"r²SCAN": 4.3, "LAK": 4.04, "HSE06": 4.46, "semicore r²SCAN": 4.31}, "the 3 with 2 metals": {"r²SCAN": 5.57, "LAK": 5.29, "HSE06": 5.74, "semicore r²SCAN": 5.59}, "the 67 with 3 metals": {"r²SCAN": 5.06, "LAK": 4.73, "HSE06": 5.25, "semicore r²SCAN": 5.07}, "the 32 with 4 metals": {"r²SCAN": 2.59, "LAK": 2.48, "HSE06": 2.69, "semicore r²SCAN": 2.59}}}, "run_times": ["r²SCAN ground state, with core levels and field gradients, in VASP (174 atoms): 881 s on 16 vCPUs (AMD EPYC).", "LAK ground state, with core levels and field gradients, in VASP (174 atoms): 673 s on 16 vCPUs (AMD EPYC).", "HSE06 ground state, with core levels and field gradients, in VASP (174 atoms): 3,302 s on 16 vCPUs (Intel Xeon).", "semicore r²SCAN ground state, with core levels and field gradients, in VASP (174 atoms): 4,607 s on 16 vCPUs (Intel Xeon)."]}